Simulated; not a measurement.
{"formula": "NiIr", "space_group": "P4/nmm", "property": "magnetocrystalline anisotropy and orbital moments", "method": {"name": "r²SCAN with spin–orbit coupling, in the projected form, by second variation, summed by tetrahedra", "program": "dft", "known_error": "On 20 ferromagnetic metals in our tests, given their measured structures and orders, it had the measured easy direction for 16 and the anisotropy constant within a factor of two for 10, but another order can reverse its sign. r²SCAN has no unique form for spins that can tilt. On 60 random magnets with small cells, in the DFT code but with smearing, older PAW data and coarser k-meshes, the spin–orbit part in its multicollinear form, which we trust less, differed from the projected form's by a median of 21%, and had the other sign for 6. In the projected form, second variation came within 10% of self-consistent runs for 56 of the 58 of those that had both."}, "notes": ["With so heavy an element, second variation can be a third off a self-consistent result.", "The anisotropy is for 0 K, and includes the dipolar energy. We haven't tested the orbital moments against measurements.", "The remaining notes are on the crystal's structure and ground state.", "r²SCAN can give a metal moments that are too large, or that the real one lacks, and can choose the wrong order."], "structure": {"origin_choice": 2, "cell": {"a": 2.674, "c": 7.014}, "sites": [["Ni", "2c", 0.25, 0.25, 0.1142], ["Ir", "2c", 0.25, 0.25, 0.6346]], "relaxed_in": "r²SCAN", "starting_structure": "a calculated one from the Alexandria database"}, "values": {"anisotropy_constant_MJ_per_m3": 2.75, "anisotropy_energy_meV_per_magnetic_atom": 0.43, "easy_axis": "c", "direction_is_clear_of_the_k_point_error": true, "orbital_moments_μB": {"spins along c": {"Ni": 0.057, "Ir": 0.052}, "spins along a": {"Ni": 0.038, "Ir": 0.039}}}, "ground_state": {"method": "r²SCAN", "program": "dft", "energy_above_hull_meV_per_atom": 70, "magnetic_order": "antiferromagnetic"}, "notes_on_the_results": {"notes": ["In the calculated order, spins are parallel out to 5.35 Å, and opposed in all of the Ni–Ni pairs at 5.73 Å and in none at 5.89 Å. The real crystal's pattern can be another.", "Spin–orbit coupling is added to the collinear state by second variation. In r²SCAN the spin moments within atomic spheres are Ni ±0.78, Ir ±0.25 μB.", "The easy axis is c. Spins at right angles to it, along a, cost 0.43 meV per magnetic atom more, so K = 2.75 MJ/m³, to within about 0.16 from the k-points and how they are summed.", "In meV per magnetic atom, the energy along a less that along c is made of +0.47 from spin–orbit coupling in second variation with smearing, −0.03 from removing the smearing and −0.02 from the dipolar fields between the atoms (without a sample's shape). Half the change in each element's spin–orbit energy is Ni −0.17, Ir +0.57. That splits what two elements cause together equally between them, and would add up to the first part if second order were exact.", "Orbital moments are means over a site's atoms, projected on orthogonalised (Löwdin) atomic orbitals, in second variation, and positive where parallel to the atom's spin.", "The dipolar part is summed over the spin density of the run without spin–orbit coupling. It leaves out each atom's field on itself, taking an atom to be all the points that lie nearest to it.", "In its projected form, r²SCAN sees the spin density only along the direction that is being tested, so a tilt of the spins away from that direction has no exchange field.", "The finest k-mesh has 10,800 points. The directions' energies are summed on it by tetrahedra, which have no smearing but converge more slowly with the k-mesh. The density, the spin and orbital moments and the elements' shares have a Gaussian smearing of 0.1 eV. The PAW data and the cutoff, of 627 eV, are the defaults of the DFT code.", "The remaining notes are on the crystal's structure and ground state.", "The crystal lies 70 meV per atom above another structure of this formula, one from Alexandria in space group I4_1/amd."]}, "run_times": {"this_property": ["r²SCAN single point (8 atoms, 400 k-points, spin-polarised): 19 s on 4 vCPUs (Intel Xeon).", "NumPy and SciPy, dipolar sum over the spin density: 4 s on 4 vCPUs (Intel Xeon).", "r²SCAN single point with force-theorem magnetic anisotropy, continued from the converged state, 2 runs (8 atoms, 400 k-points, spin-polarised): 4.5 min (3,200-point k-mesh for the non-self-consistent bands) and 9.6 min (10,800-point k-mesh for the non-self-consistent bands) on 4 vCPUs (Intel Xeon).", "Together these used 58 vCPU-minutes."]}}